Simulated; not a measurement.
{"formula": "Zr5Bi4", "space_group": "I4/m", "property": "plasma frequency and Fermi velocity", "method": {"name": "r²SCAN+rVV10", "program": "The DFT code and BoltzTraP2 26.3.1", "known_error": "In our tests on 28 metals, its plasma frequencies missed the measured ones by 13% in the median and were mostly too high, most of all in the magnets Fe and FeSn, at 1.7 and 2.6 times the measured."}, "notes": ["BoltzTraP2 interpolated the bands from 353 irreducible k-points. The sums over the Fermi surface are at 300 K, without spin–orbit coupling. The plasma frequency is Drude's, unscreened. All electrons are taken to have one mean free path λ, which isn't calculated. Correlations that make electrons heavier are left out.", "These are the figures of the magnetic order that is given, and can change much with that order."], "caution": "The crystal's structure or ground state is in some doubt; see the notes after the results.", "structure": {"cell": {"a": 11.08, "c": 3.954}, "sites": [["Zr", "2a", 0, 0, 0], ["Zr", "8h", 0.3112, 0.3723, 0], ["Bi", "8h", 0.0531, 0.2853, 0]], "relaxed_in": "r²SCAN+rVV10", "starting_structure": "a calculated one from the Alexandria database"}, "values": {"plasma_frequency_eV": 2.47, "rms_fermi_velocity_1e5_m_per_s": 2.86, "resistivity_times_mean_free_path_1e-16_ohm_m2": 24.6, "lowest_plasma_frequency_eV": 2.2, "highest_plasma_frequency_eV": 2.95, "resistivity_times_mean_free_path_along_best_axis_1e-16_ohm_m2": 16.8, "resistivity_times_mean_free_path_along_worst_axis_1e-16_ohm_m2": 32.1, "spin_polarisation_of_current_percent": 6}, "ground_state": {"method": "r²SCAN+rVV10", "program": "dft", "energy_above_hull_meV_per_atom": 89, "magnetic_order": "ferromagnetic"}, "notes_on_the_results": {"notes": ["The plasma frequency is 2.20 eV in the ab plane and 2.95 along c, with a root mean square of 2.47.", "The resistivity times λ is 32.1 × 10⁻¹⁶ Ω m² in the ab plane and 16.8 along c, with a harmonic mean of 24.6.", "The mean plasma frequency is 1.80 eV for the majority spin and 1.69 eV for the minority spin, which add in squares. In these sums the two spins have 0.29 and 0.48 states per eV and atom, with root-mean-square velocities of 3.41 and 2.47 × 10⁵ m/s. With one relaxation time, the current's spin polarisation is 6%, in favour of the majority spin.", "The remaining notes are on the crystal's structure and ground state.", "Another structure of this formula, one built by analogy in space group P6_3/mcm, lies 29 meV per atom below the crystal.", "DFT often gives a metal weak moments that the real one lacks, so this one's may not be real."]}, "run_times": {"this_property": ["r²SCAN+rVV10 single point with band energies, 5 runs (9 atoms, 648 k-points, spin-polarised): from 26 s (bands at 353 k-points) to 48 s (bands at 320 k-points) on 16 vCPUs (AMD EPYC), summing to 3.0 min.", "BoltzTraP2, band interpolation and Boltzmann transport, 3 runs (9 atoms, 14 bands): from 4 s (53 irreducible k-points) to 5 s (353 irreducible k-points) on 4 vCPUs (AMD EPYC), summing to 14 s.", "Together these used 49 vCPU-minutes."]}}